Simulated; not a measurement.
{"formula": "GdI3", "space_group": "C2/m", "property": "magnetic ordering temperature, exchange couplings and magnons", "method": {"name": "r²SCAN+rVV10 fit to collinear orders' energies, with a classical Monte Carlo", "program": "The DFT code and UppASD 6.0.2", "known_error": "Our tests had too few crystals with such spins to give its error."}, "notes": ["The couplings are from the energies of collinear orders, with the relaxed crystal held. 16 runs were made, in cells of up to 16 atoms. The k-meshes have 18 to 27 points.", "The magnons are from linear spin-wave theory without anisotropy.", "The Curie–Weiss temperature is much rougher than an ordering temperature, and can have the wrong sign where couplings compete.", "A coupling's neighbours are the number of such pairs that an atom of its first site has, on average.", "With the same couplings, quantum spins S would have mean-field and Curie–Weiss temperatures (S + 1)/S times as large as these classical ones.", "The model leaves out the spins' dipolar energy, which matters where they order at a few kelvin.", "The values leave out spin–orbit coupling.", "The remaining notes are on the crystal's structure and ground state.", "The gap of a halide in r²SCAN+rVV10 is typically 25 to 35% too narrow, by our tests.", "With spin–orbit coupling a gap in r²SCAN+rVV10 is usually too narrow, so it needn't be nearer the real one than the gap without.", "r²SCAN+rVV10 can choose the wrong magnetic order, or give one to a crystal that really has none."], "structure": {"cell": {"a": 7.569, "b": 13.096, "c": 7.444, "beta": 109.8}, "sites": [["Gd", "4g", 0, 0.1665, 0], ["I", "4i", 0.2407, 0, 0.2548], ["I", "8j", 0.2463, 0.1704, 0.7495]], "relaxed_in": "r²SCAN+rVV10", "starting_structure": "a calculated one from the Alexandria database"}, "values": {"neel_temperature_K": 1.8, "mean_field_temperature_K": 3.7, "curie_weiss_temperature_K": -4.3, "model_keeps_the_order": true, "magnon_bandwidth_meV": 0.28, "fastest_magnon_speed_km_per_s": 0.13, "slowest_magnon_speed_km_per_s": 0.04, "mean_spins_with_what_they_induce_μB": {"Gd": 7.0}, "chief_couplings": [{"pair": "Gd–Gd", "distance_Å": 4.37, "neighbours": 2, "spins": "opposed", "J_meV": -0.33}, {"pair": "Gd–Gd", "distance_Å": 4.37, "neighbours": 1, "spins": "opposed", "J_meV": -0.32}, {"pair": "Gd–Gd", "distance_Å": 7.44, "neighbours": 2, "spins": "parallel", "J_meV": -0.02}, {"pair": "Gd–Gd", "distance_Å": 7.44, "neighbours": 2, "spins": "opposed", "J_meV": -0.01}, {"pair": "Gd–Gd", "distance_Å": 7.56, "neighbours": 4, "spins": "parallel", "J_meV": -0.01}, {"pair": "Gd–Gd", "distance_Å": 8.63, "neighbours": 2, "spins": "opposed", "J_meV": -0.02}]}, "ground_state": {"method": "r²SCAN+rVV10", "program": "dft", "energy_above_hull_meV_per_atom": 0, "magnetic_order": "antiferromagnetic"}, "notes_on_the_results": {"notes": ["They are fitted to E = −Σ J e·e over pairs of unit vectors, so a positive J favours parallel spins. There are 7 couplings, out to 8.6 Å, which take in those of longer bonds. Of the couplings, 1 is too small to tell from none, and taken as none. The fit has no separate term for one bond within that reach, at 8.63 Å, so its coupling is either missing or taken in by others. The fit misses the energies by 0.01 meV per spin, where those energies span 1.0 meV per spin.", "All of one atom's couplings add up to: Gd +0.95 meV. In such a sum each counts as positive where it favours this order. In the model, parallel spins lie 1.0 meV per spin above this order, with the structure held.", "In the model this order is stable against every small turn, so no spiral, canting or other order lies lower."]}, "run_times": {"this_property": ["r²SCAN+rVV10 single point, 2 runs (8 atoms, 3×3×3 k-mesh, spin-polarised): 23 to 33 s each on 4 vCPUs (AMD EPYC).", "r²SCAN+rVV10 single point, 14 runs (16 atoms, spin-polarised): from 9 s to 28 s (both of those: 18 k-points) on 16 vCPUs (Intel Xeon), summing to 3.5 min.", "UppASD, classical Heisenberg Monte Carlo temperature scan with the model's ground state and spin waves (2 spins and 13 couplings per cell, supercells of some thousands of spins): 49 s on 16 vCPUs (Intel Xeon).", "Together these used 74 vCPU-minutes."]}}